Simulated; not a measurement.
{"film": "amorphous Ga–Zn oxide (Ga:Zn = 5:1)", "defect": "one added H", "method": "Plane-wave PAW DFT in VASP 6.6.1, with the potentials In_d, Ga_d_GW, Zn, O and H, at 450 eV, in a periodic amorphous cell of about 72 metal atoms, made self-consistent at the one k-point (¼, ¼, ¼). Each run begins with a rough one in PBEsol, which in a charged cell gives a BRMIX warning, as it starts from neutral atoms. Every run is a single point at a structure that r²SCAN relaxed in our DFT code, in a cell that a learned potential had quenched. A defect's structure is a minimum from a search about one site. It needn't be the lowest there, nor its charge the stable one. The cell has one defect for about 100 O, and a uniform background cancels any charge. Its O are matched to the perfect film's by the least movement, which also names any vacant site, and a distance from the defect is from the nearest of that site and its H. r²SCAN and LAK are meta-GGAs, and HSE06 is a screened hybrid. A shift is a core electron's binding energy, as XPS sees it, less its element's mean in the perfect cell. An initial-state shift has no hole, and is that of the depth of r²SCAN's 1s level, for the metals too. A shift with the hole comes from the cost in total energy of taking an electron from one atom's O 1s, In 3d, Ga 2p or Zn 2p shell and out of the cell, while the valence electrons relax, without spin, and the atoms and the other core electrons are held. That cost less the 1s level's depth is set against its mean over eight O, or two atoms of that metal, drawn at random from the perfect cell, and the difference is added to the initial-state shift. A defect's cell is aligned with the perfect one on the levels of the half of the atoms that lie furthest from the defect. The atoms described are any hydroxyl's O, the nearest metal to any H on metal and, where electrons are trapped, the nearby metal or pair of metals whose spheres gain most s electrons in r²SCAN. Beside an H, those must also match the metals that hold the electrons in our DFT code. If that leaves no O or no metal, the most changed one is added, which is that within 4 Å whose 1s level the defect moves most, up or down. In, Ga and Zn count as bonded to O within 2.65, 2.35 and 2.5 Å, and to H within 2.45, 2.2 and 2.25, and H to O within 1.3.", "film's_making": "The film is modelled by 8 cubic, periodic and stoichiometric cells of 174 atoms, with no surface and no hydrogen of their own. A learned potential cooled each from a melt, at 10 K/ps from 1,900 to 700 K, at no pressure. r²SCAN relaxed the cells to zero pressure, though a cube keeps a shear stress of about 1 GPa, and aged them: it put a vacancy (neutral, and +2) or a proton at each O, or a hydride beside each metal atom, relaxed, undid that and relaxed again, and kept any form that was over 0.04 eV lower with no O–O or metal–metal bond. A wider search can still find lower ones. A sputtered or ALD film isn't made so, and its structure may differ.", "known_errors": "An initial-state shift can have the wrong sign beside a defect: in our first 450 or so defects, r²SCAN's hole added 0.4 to 1.0 eV at a hydroxyl, and took 0.3 to 1.0 eV from a metal with trapped electrons, 0.2 ± 0.1 from a hydride's metal and 0.1 ± 0.2 from an O beside a vacancy. Beside a charged defect that was alone, with no free carriers, the shifts would be roughly 0.2 eV higher for each positive charge and lower for each negative one, which can be 100% of them, and that isn't added. The few drawn atoms leave the zero of the shifts with a hole unsure by about 0.04 eV, or 8% of a shift of 0.5 eV. In five defects' cells, a cutoff of 600 eV or four k-points moved r²SCAN's shifts by at most 0.01 eV, or 2% of their mean size. Between gases, such shifts were within about 5% of those of PySCF with all electrons, though each metal had only two or three gases. No larger cell was tried, and no second code has repeated a film.", "lab_check": "Against hydroxyls' measured O 1s shifts in eight crystalline hydroxides and oxyhydroxides, r²SCAN's were 14% (0.16 eV) off on average, mostly too small, which passes our bar of 25%. LAK's and HSE06's were 12% off. In amorphous InGaZnO₄, ZnGa₂O₄ and ZnAl₂O₄, seven separations of O 1s from a metal's line, less the same in that metal's own oxide, were 92% (0.23 eV) off in r²SCAN, which misses that bar, though the sources themselves scatter by 0.1 to 0.3 eV. The shifts of metal–metal bonds in GaSe and InSe had the right sign and were 33% too small, but are too few for a test. No shift at a vacancy or a hydride was checked.", "series": "XPS shifts: added H atoms in amorphous Ga–Zn oxide (Ga:Zn = 5:1)", "cell": {"name": "cell 5, site 145", "atoms_with_no_defect": "Ga60 Zn12 O102", "side_Å": 12.83, "film's_density_g/cm³": 5.2}, "charge": "−1", "hydrogen_is": "H on metal", "atoms_within_4_Å_of_the_defect_or_described_below,_by_their_numbers_in_this_cell,_xyz_in_Å": "H 174: 0.00 0.00 0.00; Ga 44: 1.02 1.06 -0.49; Ga 38: -1.32 -0.16 -1.86; O 75: -1.14 -0.26 2.04; O 113: -0.51 1.51 -1.84; O 155: -0.01 -2.47 0.43; O 145: 2.38 0.30 0.77; Ga 18: -1.79 -1.67 0.90; O 108: 0.11 -1.30 -2.29; O 109: -2.49 -0.72 -0.58; Ga 28: 0.84 -2.63 -1.18; O 78: 2.01 0.81 -2.12; O 101: -0.95 2.86 0.73; O 125: 1.70 2.69 0.30; Ga 22: 0.26 -0.28 3.17; Zn 66: -1.72 2.87 -1.06; O 134: 2.64 -2.12 -1.08; Ga 54: 3.05 -1.21 1.45; Ga 37: 2.46 1.88 1.85; O 168: 1.43 1.07 3.19; O 149: 1.27 -1.91 2.95; Ga 27: -2.71 0.48 2.70; Ga 19: 3.09 -0.68 -2.21; Ga 5: 0.24 -3.29 2.10; Ga 40: 0.90 1.89 -3.36", "about_this_form": ["This form came from a search for H on metal, which usually isn't the lowest at this charge: in r²SCAN a hydroxyl beside a metal–metal bond is often lower."], "atoms": [{"line": "O 1s of atom 145", "is": "the most changed O within 4 Å", "neighbours_(and_how_many_O_each_metal_has)": "Ga at 1.79 Å (4 O), Ga at 1.91 Å (5 O), Ga at 2.01 Å (4 O)", "from_the_defect_Å": 2.52, "in_the_perfect_film": "Ga at 1.84 Å (4 O), Ga at 1.98 Å (5 O), Ga at 2.00 Å (5 O)", "moved_from_there_Å": 0.39, "initial-state_shift_in_r²SCAN_eV": -0.41, "of_which_the_change_from_the_perfect_film_eV": -0.52, "shift_with_the_hole_eV": {"r²SCAN": -0.45, "LAK": -0.44, "HSE06": -0.46}}, {"line": "Ga 2p of atom 44", "is": "the nearest metal to an H on metal", "neighbours": "O at 1.92, 1.93, 2.01 and 2.09 Å; H at 1.55 Å; nearest metal Ga at 2.87 Å", "from_the_defect_Å": 1.55, "in_the_perfect_film": "O at 1.87, 1.87, 1.90, 1.98 and 2.18 Å; nearest metal Ga at 2.88 Å", "moved_from_there_Å": 0.5, "initial-state_shift_in_r²SCAN_eV": -0.27, "of_which_the_change_from_the_perfect_film_eV": -0.5, "shift_with_the_hole_eV": {"r²SCAN": -0.42, "LAK": -0.45, "HSE06": -0.47}}], "other_atoms_within_4_Å": {"columns": "the atom (and its neighbours), its distance from the defect in Å, its initial-state shift in r²SCAN, and the change in that from the perfect film, in eV", "rows": ["Ga 38 (4 O) 2.29 -0.24 -0.09", "O 75 (Ga3) 2.35 -0.02 -0.19", "O 113 (Ga3Zn, was Ga2Zn) 2.44 -0.22 -0.36", "O 155 (Ga3) 2.50 0.18 -0.06", "Ga 18 (6 O) 2.61 -0.10 0.01", "O 108 (Ga3) 2.63 0.24 -0.12", "O 109 (Ga3) 2.65 -0.20 -0.02", "Ga 28 (4 O) 3.00 0.07 -0.16", "O 78 (Ga3) 3.03 -0.03 -0.35", "O 101 (Ga2Zn) 3.11 -0.59 -0.27", "O 125 (Ga3Zn) 3.19 -0.04 0.08", "Ga 22 (4 O) 3.20 0.02 -0.01", "Zn 66 (4 O) 3.51 -0.02 -0.24", "O 134 (Ga3) 3.55 0.33 -0.18", "Ga 54 (4 O) 3.59 0.13 -0.22", "Ga 37 (5 O) 3.61 -0.01 -0.14", "O 168 (Ga2Zn) 3.65 -0.31 -0.10", "O 149 (Ga3) 3.73 0.91 0.14", "Ga 27 (5 O) 3.86 -0.23 -0.20", "Ga 19 (4 O) 3.86 0.15 -0.11", "Ga 5 (4 O) 3.91 0.24 0.08", "Ga 40 (6 O, was 5 O) 3.96 -0.18 -0.42"]}, "initial-state_shifts_in_r²SCAN_of_the_cell's_102_O": {"mean_change_from_the_perfect_film_of_the_12_within_4_Å_eV": -0.16, "greatest_eV": {"here": 0.91, "at_the_same_sites_in_the_perfect_film": 0.77}, "number_over_+0.8_eV": {"here": 1, "at_the_same_sites_in_the_perfect_film": 0}}, "rough_addition_to_the_shifts_beside_the_defect_if_it_were_alone,_with_no_background_or_free_carriers,_as_a_point_charge_in_the_film's_calculated_static_permittivity_eV": -0.24, "mean_seconds_for_one_hole_on_16_vCPUs,_with_the_last_two_starting_from_r²SCAN's_orbitals": {"the start in PBEsol": 354, "r²SCAN": 411, "LAK": 460, "HSE06": 3292}, "run_times": ["r²SCAN ground state, with core levels and field gradients, in VASP, 2 runs (174 to 175 atoms): 496 to 675 s each on 16 vCPUs (AMD EPYC, Intel Xeon).", "single points with a core hole in r²SCAN, then LAK, then HSE06, in VASP, 2 runs (175 atoms): 4,198 to 4,843 s each on 16 vCPUs (AMD EPYC).", "LAK ground state, with core levels and field gradients, in VASP (175 atoms): 570 s on 16 vCPUs (Intel Xeon).", "HSE06 ground state, with core levels and field gradients, in VASP (175 atoms): 3,949 s on 16 vCPUs (AMD EPYC)."]}